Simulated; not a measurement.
{"series": "A molecule breaks one of a surface atom's bonds (the etchant: H₂O; the proton's relay: none; the surface: Ge(100)-(2×1), with one X on each dimer atom; the site: 1; the bond: to *Ge (a back bond); the atom's end groups: X₂; the atom's bonds to the solid: 2; the earlier steps: 1 × X₂)", "what_changes": "the halogen X", "about": "These values are gathered from the members' own records, and the series may have further members that aren't given here. A pair of members is compared in the methods that have both. The methods disagree on it if two put it in opposite orders, each by more than any stated margin, and it's otherwise too close to tell if one is within that margin. Signs are counted likewise. A percentage is null where the mean size is within the margin. Agreement between methods doesn't show that they're right.", "quantities": [{"quantity": "the barrier from the lowest earlier minimum on the surface to the saddle, in eV", "methods_and_checks": ["Plane-wave PAW DFT on slabs in VASP 6.6.1, with no zero-point terms. A learned potential proposed the structures, r²SCAN+rVV10 converged them, and any other method is a single point on those. Where 17 saddles from the same search were set against experiments, mostly for small molecules on silicon and metals, r²SCAN+rVV10's energy from the gas was off by 0.38 eV on average (70% of their mean size), and too low in 16. Against seven measured activation energies of eliminations from silanes, halodisilanes and germanes in the gas, r²SCAN+rVV10 with zero-point terms was off by 0.18 eV on average (8%), and missed our mark on the changes between like reactions (0.28 eV off, or about 100% of their mean size). On those molecules ωB97M-V (7%) and CCSD(T) (5%) met our marks. The highest step of one atom's removal didn't predict the measured activation energies of eight whole etches of Si and SiO₂, and missed our mark. Three of those, all by halogens or their atoms, had a stage for which no path to a stable product was found, and the other five were off by 0.8 eV on average (about 80%). These checks, and any counts of repeated searches, are from calculations in our DFT code, another code. The quickest 26 of 28 steps that were searched afresh in both codes had the same sort of outcome, though in one a search found only a part of the path. Their r²SCAN+rVV10 barriers and other energies differed by a mean 0.018 eV (under 2%), and by at most 0.05 eV but for two reaction energies (0.13 and 0.28 eV), whose searches probably found different products. The other 2 weren't compared. RPBE has no dispersion term, so can put a state that dispersion binds, as it does a large adsorbed molecule, far too high. The methods' agreement is therefore also counted without it. A value “on a cluster” is a hybrid's on the slab, corrected to the named method on a cluster that is cut from it, and so isn't independent of that hybrid's."], "members": [{"member": "F", "r²SCAN+rVV10": 1.51, "HSE06-D3(BJ)": 1.59, "rev-vdW-DF2": 1.45, "RPBE": 1.32, "ωB97M-V on a cluster": 1.7}, {"member": "Cl", "note": "Only a later part of the step has a saddle. Its layer is crowded, and the value includes that strain or its relief."}, {"member": "Br", "note": "Its own record lists a doubt. One of its site's halogens bridges two atoms. Its path starts after some of the surface's atoms have changed their bonds, whose barrier wasn't calculated. Its layer is crowded, and the value includes that strain or its relief.", "r²SCAN+rVV10": 0.56, "HSE06-D3(BJ)": 0.72, "rev-vdW-DF2": 0.68, "RPBE": 0.43, "ωB97M-V on a cluster": 0.6}], "agreement": {"margin": 0.03, "all methods but RPBE and ωB97M-V on a cluster": {"on_each_member's_sign": {"agree": 2, "disagree": 0}, "on_each_pair's_order": {"agree": 1, "disagree": 0}}, "all methods": {"on_each_member's_sign": {"agree": 2, "disagree": 0}, "on_each_pair's_order": {"agree": 1, "disagree": 0}}, "HSE06-D3(BJ) against r²SCAN+rVV10": {"on_each_member's_sign": {"agree": 2, "disagree": 0}, "on_each_pair's_order": {"agree": 1, "disagree": 0}, "mean_difference": 0.12, "mean_absolute_difference_as_percent_of_the_mean_size": 11.6, "mean_absolute_difference_in_changes_between_members_as_percent_of_their_mean_size": 8.4}, "rev-vdW-DF2 against r²SCAN+rVV10": {"on_each_member's_sign": {"agree": 2, "disagree": 0}, "on_each_pair's_order": {"agree": 1, "disagree": 0}, "mean_difference": 0.03, "mean_absolute_difference_as_percent_of_the_mean_size": 8.7, "mean_absolute_difference_in_changes_between_members_as_percent_of_their_mean_size": 18.9}, "RPBE against r²SCAN+rVV10": {"on_each_member's_sign": {"agree": 2, "disagree": 0}, "on_each_pair's_order": {"agree": 1, "disagree": 0}, "mean_difference": -0.16, "mean_absolute_difference_as_percent_of_the_mean_size": 15.5, "mean_absolute_difference_in_changes_between_members_as_percent_of_their_mean_size": 6.3}, "ωB97M-V on a cluster against r²SCAN+rVV10": {"on_each_member's_sign": {"agree": 2, "disagree": 0}, "on_each_pair's_order": {"agree": 1, "disagree": 0}, "mean_difference": 0.115, "mean_absolute_difference_as_percent_of_the_mean_size": 11.1, "mean_absolute_difference_in_changes_between_members_as_percent_of_their_mean_size": 15.8}}}, {"quantity": "the largest rise on the whole way from the reactants to the products, any desorption included, in eV", "methods_and_checks": ["Plane-wave PAW DFT on slabs in VASP 6.6.1, with no zero-point terms. A learned potential proposed the structures, r²SCAN+rVV10 converged them, and any other method is a single point on those. Where 17 saddles from the same search were set against experiments, mostly for small molecules on silicon and metals, r²SCAN+rVV10's energy from the gas was off by 0.38 eV on average (70% of their mean size), and too low in 16. Against seven measured activation energies of eliminations from silanes, halodisilanes and germanes in the gas, r²SCAN+rVV10 with zero-point terms was off by 0.18 eV on average (8%), and missed our mark on the changes between like reactions (0.28 eV off, or about 100% of their mean size). On those molecules ωB97M-V (7%) and CCSD(T) (5%) met our marks. The highest step of one atom's removal didn't predict the measured activation energies of eight whole etches of Si and SiO₂, and missed our mark. Three of those, all by halogens or their atoms, had a stage for which no path to a stable product was found, and the other five were off by 0.8 eV on average (about 80%). These checks, and any counts of repeated searches, are from calculations in our DFT code, another code. The quickest 26 of 28 steps that were searched afresh in both codes had the same sort of outcome, though in one a search found only a part of the path. Their r²SCAN+rVV10 barriers and other energies differed by a mean 0.018 eV (under 2%), and by at most 0.05 eV but for two reaction energies (0.13 and 0.28 eV), whose searches probably found different products. The other 2 weren't compared. RPBE has no dispersion term, so can put a state that dispersion binds, as it does a large adsorbed molecule, far too high. The methods' agreement is therefore also counted without it. A value “on a cluster” is a hybrid's on the slab, corrected to the named method on a cluster that is cut from it, and so isn't independent of that hybrid's."], "members": [{"member": "F", "r²SCAN+rVV10": 1.51, "HSE06-D3(BJ)": 1.59, "rev-vdW-DF2": 1.45, "RPBE": 1.32, "ωB97M-V on a cluster": 1.7}, {"member": "Cl", "note": "Only a later part of the step has a saddle. Its layer is crowded, and the value includes that strain or its relief."}, {"member": "Br", "note": "Its own record lists a doubt. One of its site's halogens bridges two atoms. Its path starts after some of the surface's atoms have changed their bonds, whose barrier wasn't calculated. Its layer is crowded, and the value includes that strain or its relief.", "r²SCAN+rVV10": 0.56, "HSE06-D3(BJ)": 0.72, "rev-vdW-DF2": 0.68, "RPBE": 0.82, "ωB97M-V on a cluster": 0.6}], "agreement": {"margin": 0.03, "all methods but RPBE and ωB97M-V on a cluster": {"on_each_member's_sign": {"agree": 2, "disagree": 0}, "on_each_pair's_order": {"agree": 1, "disagree": 0}}, "all methods": {"on_each_member's_sign": {"agree": 2, "disagree": 0}, "on_each_pair's_order": {"agree": 1, "disagree": 0}}, "HSE06-D3(BJ) against r²SCAN+rVV10": {"on_each_member's_sign": {"agree": 2, "disagree": 0}, "on_each_pair's_order": {"agree": 1, "disagree": 0}, "mean_difference": 0.12, "mean_absolute_difference_as_percent_of_the_mean_size": 11.6, "mean_absolute_difference_in_changes_between_members_as_percent_of_their_mean_size": 8.4}, "rev-vdW-DF2 against r²SCAN+rVV10": {"on_each_member's_sign": {"agree": 2, "disagree": 0}, "on_each_pair's_order": {"agree": 1, "disagree": 0}, "mean_difference": 0.03, "mean_absolute_difference_as_percent_of_the_mean_size": 8.7, "mean_absolute_difference_in_changes_between_members_as_percent_of_their_mean_size": 18.9}, "RPBE against r²SCAN+rVV10": {"on_each_member's_sign": {"agree": 2, "disagree": 0}, "on_each_pair's_order": {"agree": 1, "disagree": 0}, "mean_difference": 0.035, "mean_absolute_difference_as_percent_of_the_mean_size": 21.7, "mean_absolute_difference_in_changes_between_members_as_percent_of_their_mean_size": 47.4}, "ωB97M-V on a cluster against r²SCAN+rVV10": {"on_each_member's_sign": {"agree": 2, "disagree": 0}, "on_each_pair's_order": {"agree": 1, "disagree": 0}, "mean_difference": 0.115, "mean_absolute_difference_as_percent_of_the_mean_size": 11.1, "mean_absolute_difference_in_changes_between_members_as_percent_of_their_mean_size": 15.8}}}, {"quantity": "the saddle's energy from the gas, in eV", "methods_and_checks": ["Plane-wave PAW DFT on slabs in VASP 6.6.1, with no zero-point terms. A learned potential proposed the structures, r²SCAN+rVV10 converged them, and any other method is a single point on those. Where 17 saddles from the same search were set against experiments, mostly for small molecules on silicon and metals, r²SCAN+rVV10's energy from the gas was off by 0.38 eV on average (70% of their mean size), and too low in 16. Against seven measured activation energies of eliminations from silanes, halodisilanes and germanes in the gas, r²SCAN+rVV10 with zero-point terms was off by 0.18 eV on average (8%), and missed our mark on the changes between like reactions (0.28 eV off, or about 100% of their mean size). On those molecules ωB97M-V (7%) and CCSD(T) (5%) met our marks. The highest step of one atom's removal didn't predict the measured activation energies of eight whole etches of Si and SiO₂, and missed our mark. Three of those, all by halogens or their atoms, had a stage for which no path to a stable product was found, and the other five were off by 0.8 eV on average (about 80%). These checks, and any counts of repeated searches, are from calculations in our DFT code, another code. The quickest 26 of 28 steps that were searched afresh in both codes had the same sort of outcome, though in one a search found only a part of the path. Their r²SCAN+rVV10 barriers and other energies differed by a mean 0.018 eV (under 2%), and by at most 0.05 eV but for two reaction energies (0.13 and 0.28 eV), whose searches probably found different products. The other 2 weren't compared. RPBE has no dispersion term, so can put a state that dispersion binds, as it does a large adsorbed molecule, far too high. The methods' agreement is therefore also counted without it. A value “on a cluster” is a hybrid's on the slab, corrected to the named method on a cluster that is cut from it, and so isn't independent of that hybrid's."], "members": [{"member": "F", "r²SCAN+rVV10": 0.72, "HSE06-D3(BJ)": 0.93, "rev-vdW-DF2": 0.78, "RPBE": 1.17, "ωB97M-V on a cluster": 0.96}, {"member": "Cl", "note": "Only a later part of the step has a saddle. Its layer is crowded, and the value includes that strain or its relief."}, {"member": "Br", "note": "Its own record lists a doubt. One of its site's halogens bridges two atoms. Its path starts after some of the surface's atoms have changed their bonds, whose barrier wasn't calculated. Its layer is crowded, and the value includes that strain or its relief.", "r²SCAN+rVV10": 0.21, "HSE06-D3(BJ)": 0.46, "rev-vdW-DF2": 0.4, "RPBE": 0.82, "ωB97M-V on a cluster": 0.34}], "agreement": {"margin": 0.03, "all methods but RPBE and ωB97M-V on a cluster": {"on_each_member's_sign": {"agree": 2, "disagree": 0}, "on_each_pair's_order": {"agree": 1, "disagree": 0}}, "all methods": {"on_each_member's_sign": {"agree": 2, "disagree": 0}, "on_each_pair's_order": {"agree": 1, "disagree": 0}}, "HSE06-D3(BJ) against r²SCAN+rVV10": {"on_each_member's_sign": {"agree": 2, "disagree": 0}, "on_each_pair's_order": {"agree": 1, "disagree": 0}, "mean_difference": 0.23, "mean_absolute_difference_as_percent_of_the_mean_size": 49.5, "mean_absolute_difference_in_changes_between_members_as_percent_of_their_mean_size": 7.8}, "rev-vdW-DF2 against r²SCAN+rVV10": {"on_each_member's_sign": {"agree": 2, "disagree": 0}, "on_each_pair's_order": {"agree": 1, "disagree": 0}, "mean_difference": 0.125, "mean_absolute_difference_as_percent_of_the_mean_size": 26.9, "mean_absolute_difference_in_changes_between_members_as_percent_of_their_mean_size": 25.5}, "RPBE against r²SCAN+rVV10": {"on_each_member's_sign": {"agree": 2, "disagree": 0}, "on_each_pair's_order": {"agree": 1, "disagree": 0}, "mean_difference": 0.53, "mean_absolute_difference_as_percent_of_the_mean_size": 114.0, "mean_absolute_difference_in_changes_between_members_as_percent_of_their_mean_size": 31.4}, "ωB97M-V on a cluster against r²SCAN+rVV10": {"on_each_member's_sign": {"agree": 2, "disagree": 0}, "on_each_pair's_order": {"agree": 1, "disagree": 0}, "mean_difference": 0.185, "mean_absolute_difference_as_percent_of_the_mean_size": 39.8, "mean_absolute_difference_in_changes_between_members_as_percent_of_their_mean_size": 21.6}}}, {"quantity": "the adsorption energy, in eV", "methods_and_checks": ["Plane-wave PAW DFT on slabs in VASP 6.6.1, with no zero-point terms. A learned potential proposed the structures, r²SCAN+rVV10 converged them, and any other method is a single point on those. Where 17 saddles from the same search were set against experiments, mostly for small molecules on silicon and metals, r²SCAN+rVV10's energy from the gas was off by 0.38 eV on average (70% of their mean size), and too low in 16. Against seven measured activation energies of eliminations from silanes, halodisilanes and germanes in the gas, r²SCAN+rVV10 with zero-point terms was off by 0.18 eV on average (8%), and missed our mark on the changes between like reactions (0.28 eV off, or about 100% of their mean size). On those molecules ωB97M-V (7%) and CCSD(T) (5%) met our marks. The highest step of one atom's removal didn't predict the measured activation energies of eight whole etches of Si and SiO₂, and missed our mark. Three of those, all by halogens or their atoms, had a stage for which no path to a stable product was found, and the other five were off by 0.8 eV on average (about 80%). These checks, and any counts of repeated searches, are from calculations in our DFT code, another code. The quickest 26 of 28 steps that were searched afresh in both codes had the same sort of outcome, though in one a search found only a part of the path. Their r²SCAN+rVV10 barriers and other energies differed by a mean 0.018 eV (under 2%), and by at most 0.05 eV but for two reaction energies (0.13 and 0.28 eV), whose searches probably found different products. The other 2 weren't compared. RPBE has no dispersion term, so can put a state that dispersion binds, as it does a large adsorbed molecule, far too high. The methods' agreement is therefore also counted without it. A value “on a cluster” is a hybrid's on the slab, corrected to the named method on a cluster that is cut from it, and so isn't independent of that hybrid's."], "members": [{"member": "F", "r²SCAN+rVV10": -0.79, "HSE06-D3(BJ)": -0.67, "rev-vdW-DF2": -0.67, "RPBE": -0.16, "ωB97M-V on a cluster": -0.73}, {"member": "Cl", "note": "Its own record lists a doubt. Its path starts with one bond already parted, for which no saddle was located. Its layer is crowded, and the value includes that strain or its relief.", "r²SCAN+rVV10": -0.46, "HSE06-D3(BJ)": -0.36, "rev-vdW-DF2": -0.42, "RPBE": 0.25, "ωB97M-V on a cluster": -0.39}, {"member": "Br", "note": "Its own record lists a doubt. One of its site's halogens bridges two atoms. Its path starts after some of the surface's atoms have changed their bonds, whose barrier wasn't calculated. Its layer is crowded, and the value includes that strain or its relief.", "r²SCAN+rVV10": -0.35, "HSE06-D3(BJ)": -0.26, "rev-vdW-DF2": -0.28, "RPBE": 0.39, "ωB97M-V on a cluster": -0.26}], "agreement": {"margin": 0.03, "all methods but RPBE and ωB97M-V on a cluster": {"on_each_member's_sign": {"agree": 3, "disagree": 0}, "on_each_pair's_order": {"agree": 3, "disagree": 0}}, "all methods": {"on_each_member's_sign": {"agree": 1, "disagree": 2}, "on_each_pair's_order": {"agree": 3, "disagree": 0}}, "HSE06-D3(BJ) against r²SCAN+rVV10": {"on_each_member's_sign": {"agree": 3, "disagree": 0}, "on_each_pair's_order": {"agree": 3, "disagree": 0}, "mean_difference": 0.103, "mean_absolute_difference_as_percent_of_the_mean_size": 19.4, "mean_absolute_difference_in_changes_between_members_as_percent_of_their_mean_size": 6.8}, "rev-vdW-DF2 against r²SCAN+rVV10": {"on_each_member's_sign": {"agree": 3, "disagree": 0}, "on_each_pair's_order": {"agree": 3, "disagree": 0}, "mean_difference": 0.0767, "mean_absolute_difference_as_percent_of_the_mean_size": 14.4, "mean_absolute_difference_in_changes_between_members_as_percent_of_their_mean_size": 18.2}, "RPBE against r²SCAN+rVV10": {"on_each_member's_sign": {"agree": 1, "disagree": 2}, "on_each_pair's_order": {"agree": 3, "disagree": 0}, "mean_difference": 0.693, "mean_absolute_difference_as_percent_of_the_mean_size": 130.0, "mean_absolute_difference_in_changes_between_members_as_percent_of_their_mean_size": 25.0}, "ωB97M-V on a cluster against r²SCAN+rVV10": {"on_each_member's_sign": {"agree": 3, "disagree": 0}, "on_each_pair's_order": {"agree": 3, "disagree": 0}, "mean_difference": 0.0733, "mean_absolute_difference_as_percent_of_the_mean_size": 13.8, "mean_absolute_difference_in_changes_between_members_as_percent_of_their_mean_size": 6.8}}}, {"quantity": "the reaction energy, in eV", "methods_and_checks": ["Plane-wave PAW DFT on slabs in VASP 6.6.1, with no zero-point terms. A learned potential proposed the structures, r²SCAN+rVV10 converged them, and any other method is a single point on those. Where 17 saddles from the same search were set against experiments, mostly for small molecules on silicon and metals, r²SCAN+rVV10's energy from the gas was off by 0.38 eV on average (70% of their mean size), and too low in 16. Against seven measured activation energies of eliminations from silanes, halodisilanes and germanes in the gas, r²SCAN+rVV10 with zero-point terms was off by 0.18 eV on average (8%), and missed our mark on the changes between like reactions (0.28 eV off, or about 100% of their mean size). On those molecules ωB97M-V (7%) and CCSD(T) (5%) met our marks. The highest step of one atom's removal didn't predict the measured activation energies of eight whole etches of Si and SiO₂, and missed our mark. Three of those, all by halogens or their atoms, had a stage for which no path to a stable product was found, and the other five were off by 0.8 eV on average (about 80%). These checks, and any counts of repeated searches, are from calculations in our DFT code, another code. The quickest 26 of 28 steps that were searched afresh in both codes had the same sort of outcome, though in one a search found only a part of the path. Their r²SCAN+rVV10 barriers and other energies differed by a mean 0.018 eV (under 2%), and by at most 0.05 eV but for two reaction energies (0.13 and 0.28 eV), whose searches probably found different products. The other 2 weren't compared. RPBE has no dispersion term, so can put a state that dispersion binds, as it does a large adsorbed molecule, far too high. The methods' agreement is therefore also counted without it. A value “on a cluster” is a hybrid's on the slab, corrected to the named method on a cluster that is cut from it, and so isn't independent of that hybrid's."], "members": [{"member": "F", "note": "It's to the lowest product found, which is at another bond or site than the path. The path's own is +0.07 eV in r²SCAN+rVV10.", "r²SCAN+rVV10": -0.02, "HSE06-D3(BJ)": 0.15, "rev-vdW-DF2": 0.14, "RPBE": 0.53}, {"member": "Cl", "note": "Its own record lists a doubt. Its layer is crowded, and the value includes that strain or its relief. It's to the lowest product found. The path's own is -0.55 eV in r²SCAN+rVV10. ", "r²SCAN+rVV10": -0.67, "HSE06-D3(BJ)": -0.5, "rev-vdW-DF2": -0.44, "RPBE": -0.04}, {"member": "Br", "note": "Its own record lists a doubt. One of its site's halogens bridges two atoms. Its path starts after some of the surface's atoms have changed their bonds, whose barrier wasn't calculated. Its layer is crowded, and the value includes that strain or its relief. It's to the lowest product found. The path's own is -0.50 eV in r²SCAN+rVV10. The lowest product also has Ge52–Br81 parted, which its energy includes. ", "r²SCAN+rVV10": -0.62, "HSE06-D3(BJ)": -0.45, "rev-vdW-DF2": -0.31, "RPBE": 0.15}], "agreement": {"margin": 0.03, "all methods but RPBE": {"on_each_member's_sign": {"agree": 2, "disagree": 0, "too_close_to_tell": 1}, "on_each_pair's_order": {"agree": 3, "disagree": 0}}, "all methods": {"on_each_member's_sign": {"agree": 1, "disagree": 1, "too_close_to_tell": 1}, "on_each_pair's_order": {"agree": 3, "disagree": 0}}, "HSE06-D3(BJ) against r²SCAN+rVV10": {"on_each_member's_sign": {"agree": 2, "disagree": 0, "too_close_to_tell": 1}, "on_each_pair's_order": {"agree": 3, "disagree": 0}, "mean_difference": 0.17, "mean_absolute_difference_as_percent_of_the_mean_size": 38.9, "mean_absolute_difference_in_changes_between_members_as_percent_of_their_mean_size": 0.0}, "rev-vdW-DF2 against r²SCAN+rVV10": {"on_each_member's_sign": {"agree": 2, "disagree": 0, "too_close_to_tell": 1}, "on_each_pair's_order": {"agree": 3, "disagree": 0}, "mean_difference": 0.233, "mean_absolute_difference_as_percent_of_the_mean_size": 53.4, "mean_absolute_difference_in_changes_between_members_as_percent_of_their_mean_size": 23.1}, "RPBE against r²SCAN+rVV10": {"on_each_member's_sign": {"agree": 1, "disagree": 1, "too_close_to_tell": 1}, "on_each_pair's_order": {"agree": 3, "disagree": 0}, "mean_difference": 0.65, "mean_absolute_difference_as_percent_of_the_mean_size": 148.9, "mean_absolute_difference_in_changes_between_members_as_percent_of_their_mean_size": 33.8}}}]}